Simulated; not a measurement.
{"formula": "SrPdGa2Ge", "space_group": "Imm2", "property": "optical response and colour of a metal", "method": {"name": "r²SCAN", "program": "dft", "known_error": "In our tests on 21 metals, its reflectance near 633 nm missed the measured one by 4 percentage points in the median, but by 19 to 28 in copper, TiN and AuAl₂, and in an earlier test by 38 in VN."}, "notes": ["The spectrum is that of independent particles, without local fields or spin–orbit coupling. The free electrons' damping isn't calculated, but taken as 0.1 eV. The transitions between bands are smeared by 0.1 eV, and their lifetimes, which would smooth peaks and dips, are left out.", "A reflectance is a flat surface's at normal incidence, and the colour is that of its mirror reflection in daylight. They and ε are means over polarisations. The film is free-standing and has that mean ε, and the sunlight is AM1.5G. The sphere is far smaller than the wavelength, and a value for a range is a mean over photon energy.", "The lowest plasmon is taken as the first energy at which ε₁ rises through zero with an ε₂ under 2, or under 5 if that zero is sharp. The strongest peak of energy loss can lie far higher. Over 8 eV ε₁ often grazes zero, so the plasmon can be many eV wide, and another zero could have counted. Its energy hasn't been tested against measurement."], "structure": {"cell": {"a": 4.227, "b": 4.365, "c": 10.854}, "sites": [["Sr", "2a", 0, 0, 0], ["Pd", "2b", 0, 0.5, 0.2546], ["Ga", "2a", 0, 0, 0.621], ["Ga", "2b", 0, 0.5, 0.7481], ["Ge", "2a", 0, 0, 0.3835]], "relaxed_in": "r²SCAN", "starting_structure": "a calculated one from the Alexandria database"}, "values": {"unscreened_plasma_energy_of_free_electrons_eV": 4.79, "least_unscreened_plasma_energy_over_polarisations_eV": 4.63, "polarisation_of_plasmon_and_onset": "none, as they are those of the mean ε", "lowest_plasmon_eV": 13.56, "interband_onset_eV": null, "reflectance_percent": {"450 nm": 54, "550 nm": 53, "633 nm": 52, "650 nm": 52}, "permittivity_at_633_nm": {"ε1": 5.4, "ε2": 22}, "interband_ε2": {"0.5 eV": 26, "0.75 eV": 24, "1 eV": 21, "1.25 eV": 13, "1.5 eV": 13, "2 eV": 21, "3 eV": 13, "5 eV": 7.6}, "colour_CIELAB": {"L*": 78, "a*": 0, "b*": -1, "C*": 1}, "sunlight_absorbed_by_an_opaque_piece_percent": 45, "daylight_through_a_10_nm_film_percent": 22, "width_of_hyperbolic_range_eV": 0.0, "absorption_of_a_small_sphere_in_water_um2_per_um3": {"400 to 700 nm": 14, "700 to 1350 nm": 7.3}, "mean_interband_ε2_from_800_to_2500_nm": 19}, "ground_state": {"method": "r²SCAN", "program": "dft", "energy_above_hull_meV_per_atom": 31, "magnetic_order": "none"}, "notes_on_the_results": {"notes": ["The free electrons' plasma energy is 4.79 eV (5.0 along a, 4.7 along b and 4.6 along c). The mean ε₁ first rises through zero at 1.32 eV, but with an ε₂ of 14 that is too damped to count as a plasmon. The lowest zero that is sharp, or has little loss, is the plasmon at 13.56 eV.", "Up to 8 eV, the mean ε₂ of the transitions between bands has local peaks of 26 at 0.6 eV and 22 at 2.0 eV. It is already over 1 at 0.3 eV, the lowest energy that is looked at, so no onset is given. A clear window, in which it stays under 1 just above the plasmon, is looked for only where the plasmon lies under 5 eV.", "At 633 nm, depending on the polarisation, it reflects 54% along a, 48% along b and 55% along c, a contrast of 7 points.", "Between 0.5 and 5 eV, a small sphere of it in water absorbs with its most prominent peak at 1.30 eV, where its cross-section for each volume is 9.7 μm² per μm³ and ε is −1.0 + 14i for the polarisation that absorbs most. By 5 eV that cross-section has risen further, to 62. The sphere's plasmon needs ε₁ near −3.5 and a small ε₂.", "From 1.97 eV to 2.66 eV, ε₁ is negative for one polarisation and positive for another, and that is the widest of several such stretches. But to count as hyperbolic it has to be larger in size than ε₂ in both, and no such range is 0.05 eV wide. Within that stretch it comes nearest at 2.46 eV, where ε is −1.1 + 20i along a, 3.6 + 20i along b and −3.0 + 17i along c."]}, "run_times": {"this_property": ["r²SCAN single point with independent-particle optics (5 atoms, 576 k-points, 75 bands, k·p interpolation between the k-points): 94 s on 4 vCPUs (Intel Xeon)."]}}